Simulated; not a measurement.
{"formula": "CdHF3", "space_group": "P2_1/c", "property": "orbital make-up of the electronic states", "method": {"name": "r²SCAN, with Löwdin's projections of the states", "program": "our DFT code", "known_error": "In our tests on 61 crystals, our DFT code and VASP agreed within 0.05 eV on a centre and 1 point on a share nine times in ten, but another choice of orbitals often changes a share by 10 to 60% of itself, and typically moves a centre by 0.1 eV, or by 0.3 for an early metal's d and 0.7 for a metal's p."}, "notes": ["Our DFT code projects the states on free atoms' orbitals, made orthogonal by Löwdin's method, and our own script averages over energy, so counts and shares are approximate.", "A shell's centre is the mean energy of the middle 80% of its filled states, over all its element's atoms, and its marks are the means around their 10% and 90% points. Its count includes its share of the bonds, so a formally empty shell has one too.", "What a shell has below the lowest energy that is counted, as in the 2s bands of N, O and F, is left out, so its count can be short.", "In our tests against measurement (in arXiv:1505.05245 and arXiv:2007.11150), r²SCAN put the d states of Zn and Cd 1.6 to 3.2 eV too high.", "Energies are from the valence-band top, and states are counted down to −12 eV, or −17 for Cd 4d. A shell may have gaps between its marks, so its centre is a mean and needn't be a level. Weight in a distant band can pull a mark far out, and the centre too.", "The shares of the highest filled and the lowest empty state are means over any states that are degenerate with them. Those within 0.3 eV can differ, since a flatter band nearby can outweigh that state.", "The remaining notes are on the crystal's structure and ground state.", "The gap of a halide in r²SCAN is typically 25 to 35% too narrow, by our tests."], "caution": "Some of these results are doubtful; see the notes after them.", "structure": {"cell": {"a": 5.792, "b": 6.549, "c": 8.127, "beta": 135.08}, "sites": [["Cd", "4e", 0.1302, 0.1462, 0.2721], ["H", "4e", 0.4818, 0.5468, 0.3329], ["F", "4e", 0.2224, 0.1157, 0.0372], ["F", "4e", 0.2526, 0.0137, 0.7312], ["F", "4e", 0.3167, 0.6616, 0.9435]], "relaxed_in": "r²SCAN", "starting_structure": "a calculated one from the Alexandria database"}, "values": {"filled_shells": {"Cd 4d": {"electrons_per_atom": 10.0, "centre_eV": -4.45, "lower_mark_eV": -5.1, "upper_mark_eV": -2.3}, "H 1s": {"electrons_per_atom": 0.3, "centre_eV": -5.79, "lower_mark_eV": -6.2, "upper_mark_eV": -3.3}, "F 2p": {"electrons_per_atom": 5.7, "centre_eV": -1.77, "lower_mark_eV": -5.2, "upper_mark_eV": -0.3}}, "shares_within_0.3_eV_of_the_valence_band_top_percent": {"F 2p": 84, "Cd 4d": 15, "the rest": 1}, "shares_within_0.3_eV_of_the_conduction_band_bottom_percent": {"H 1s": 5, "F 2p": 3, "the rest": 91}, "shares_of_the_highest_filled_state_percent": {"F 2p": 81, "Cd 4d": 18, "the rest": 1}, "shares_of_the_lowest_empty_state_percent": {"H 1s": 6, "F 2p": 1, "the rest": 93}}, "ground_state": {"method": "r²SCAN", "program": "our DFT code", "energy_above_hull_meV_per_atom": 21, "magnetic_order": "none"}, "notes_on_the_results": {"notes": ["The rest of the states lies in shells that aren't named, such as most elements' outer s, or in no orbital, as between the atoms. At the conduction-band bottom it is so large that the named shells are a poor description. Most metals' empty p shells aren't projected on, so their neighbours' counts and shares take in part of that weight."]}, "run_times": {"this_property": ["Our DFT code, r²SCAN single point with density of states (20 atoms, 100 k-points, 900-point k-mesh for the density of states): 59 s on 16 vCPUs (Intel Xeon)."]}}